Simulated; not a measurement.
{"material": "amorphous SiO₂/largely crystalline HfO₂ with an oxide layer of 50% Pa and 50% Ta, at 3.6×10¹⁴ cations/cm²", "family": "thinner and thicker dipole layers between amorphous silica and largely crystalline hafnia", "design": {"dopant": "Ta", "codopant": "Pa", "share": 50, "cations": 4}, "added_cations_1e14_per_cm2": {"Pa": 1.81, "Ta": 1.81}, "method": "Learned potentials made this structure. NEP89 quenched the two films, and PET-MAD relaxed them, and then, with every mass set to 25 u, melted the middle of the stack at 5000 K, held it at 3200 K for 4.5 ps, cooled it to 1400 K in 9 ps and then to 100 K, and relaxed it. r²SCAN at 500 eV (PAW, Γ point, dipole correction) then relaxed it for up to 12 steps, towards 0.12 eV/Å. Atoms tagged 0 stayed where the potentials put them, and those tagged 2 moved as one body. The undoped stacks' and crystalline oxides' values were calculated beforehand in the DFT code, with the same PAW files. A threshold shift is the vacuum step of a blank, which is the same stack with a layer of HfO₂, less this stack's. The blank's layer has as many cations as this one. What HSE06 adds to the blank is taken from a blank with eight. No cell was tested for whether bonds still join the silica to the hafnia.", "check_against_measurements": "At this dose the method failed its check. With La, Al and Y, mean shifts from the blank were 0.165 V off, where predicting no shift gives 0.166, though the three came out in the measured order. From the stack with no layer, which wasn't the check's zero, they were 0.05 V off. The measured values were interpolated or scaled from other doses, and the other elements and quantities are unchecked at this one. No measured shift was compared for Pa. Measured with Ta alone, in other stacks: about +0.1 V from a cap of unknown dose (Sato et al., VLSI Symposium 2008).", "limits": "There is no silicon channel, gate metal or fixed charge, and the layer was put at the interface by hand. The potentials have no explicit long-range electrostatics. PET-MAD's energies favour large dipoles more than r²SCAN's do, so it probably exaggerates differences between layers. The slab's free faces can set its gap. The melt's height is fixed by an assumed volume for each oxide, which the added thickness mostly repeats.", "note": "This is one small glass. Its step scatters from glass to glass by 0.6 to 1.2 V, depending on the layer, so only the mean of many is a prediction. A state's shares are as the DFT code divides it among the atoms, and another division would give other shares.", "zero_of_the_shifts": "The blank only adds HfO₂ to HfO₂, which should shift nothing, yet its vacuum step lies 0.21 ± 0.05 V from that of the stack with no layer, for an unknown cause. So the zero of these shifts is unsure by about that much, and those from the blank were mostly more negative than the measured ones.", "threshold_shift_of_all_cells_V": {"mean": -0.216, "standard_error": 0.064, "cells": 125, "mean_from_the_stack_with_no_layer": -0.003}, "r2SCAN": {"vacuum_step_hafnia_less_silica_eV": -2.393, "slab_gap_eV": 2.695, "highest_filled_state_shares": {"Si": 0.01, "O": 0.94, "Hf": 0.03, "Pa": 0.01, "Ta": 0.01}, "lowest_empty_state_shares": {"Si": 0.0, "O": 0.1, "Hf": 0.01, "Pa": 0.89, "Ta": 0.0}, "threshold_shift_V": 0.177, "largest_force_left_eV_per_angstrom": 0.102, "dopants": {"Pa": {"effective_coordination_number": 6.51, "oxygen_bond_angstrom": 2.242, "share_of_its_oxygens_on_Si": 0.23, "share_of_its_oxygens_on_Hf": 0.69}, "Ta": {"effective_coordination_number": 5.26, "oxygen_bond_angstrom": 1.964, "share_of_its_oxygens_on_Si": 0.42, "share_of_its_oxygens_on_Hf": 0.5}}, "Si_O_Si_bridges": 42, "oxygens_on_one_Si": 12, "O_O_bonds": 0}, "structure_from_the_learned_potentials": {"cell_angstrom": [10.5, 10.5, 28.0], "elements": "Si O Si Si Si O O Si O O Si O O O O O Si O Si O O O O Si O Si Si O O O O Si O O O Si Si Si O O O Si Si Si Si O Si O O O O O O Si O O Si O O O O O O O O O Si O O Si O O Hf Hf O O O O Hf O Hf O O O O O O O Hf O O O O Hf Hf O O O Hf Hf O O Hf Hf O O O Hf O O O O O O O Hf Hf O Hf O O O O O O O O Hf O Hf O Hf Hf O O Hf O Hf O Hf O Hf Hf O Pa O O O Ta O O O Pa O Ta O O O", "tags": "00010100000110000111010101100011010000111011011010101100001101001110101121222121112211121121222212212221221122112221221111221112121121122122111111111111111111", "positions_angstrom": [[4.517, 4.554, 6.14], [3.075, 4.313, 6.834], [4.161, 9.939, 6.158], [9.152, 7.262, 11.619], [8.043, 7.101, 6.223], [4.061, 0.468, 10.206], [4.951, 3.144, 5.484], [3.866, 0.668, 8.638], [1.1, 3.578, 8.501], [8.564, 9.489, 8.589], [5.426, 1.963, 6.501], [5.485, 1.851, 11.679], [8.165, 1.918, 12.197], [9.339, 2.092, 8.229], [1.422, 2.11, 6.393], [8.844, 5.83, 5.627], [1.598, 0.598, 6.974], [7.087, 5.43, 14.469], [3.93, 1.341, 11.575], [7.177, 10.38, 10.921], [9.036, 8.365, 6.285], [4.478, 5.345, 13.707], [6.899, 2.22, 7.067], [5.962, 4.662, 13.585], [2.257, 0.732, 8.452], [6.306, 6.117, 11.118], [8.597, 9.942, 10.183], [7.51, 6.721, 7.721], [4.508, 1.939, 7.855], [8.569, 0.456, 6.332], [2.806, 6.4, 11.751], [1.268, 5.997, 12.117], [5.689, 4.797, 7.247], [1.154, 4.409, 12.014], [2.621, 10.382, 5.938], [6.006, 6.187, 8.02], [9.541, 4.578, 6.342], [8.461, 1.982, 6.848], [5.312, 7.115, 11.958], [5.761, 5.975, 9.597], [9.6, 0.687, 10.39], [9.264, 9.726, 7.122], [9.238, 1.655, 15.917], [1.698, 2.964, 12.393], [1.624, 3.633, 6.948], [3.425, 7.661, 13.985], [6.803, 1.002, 12.081], [5.227, 0.574, 5.686], [7.834, 6.604, 10.962], [0.638, 4.596, 6.083], [0.412, 1.948, 12.237], [5.017, 7.252, 7.299], [0.055, 6.567, 11.19], [3.995, 6.688, 12.848], [9.304, 4.631, 7.976], [4.519, 5.859, 5.15], [5.155, 7.275, 5.672], [0.322, 10.137, 7.166], [5.814, 3.173, 14.202], [7.734, 7.877, 15.719], [6.736, 7.377, 5.288], [7.775, 1.767, 15.279], [4.384, 8.617, 5.251], [4.37, 9.854, 7.797], [9.225, 8.76, 11.064], [9.64, 3.343, 10.423], [9.562, 1.987, 11.347], [8.979, 3.137, 5.826], [1.004, 6.528, 13.6], [10.008, 3.449, 8.861], [9.698, 4.706, 14.889], [6.337, 4.736, 11.994], [3.779, 3.001, 21.33], [2.04, 6.717, 18.708], [9.022, 1.59, 20.845], [3.781, 1.629, 22.805], [2.031, 4.119, 21.028], [0.255, 2.688, 19.273], [0.28, 3.004, 21.326], [7.36, 2.767, 19.206], [5.684, 1.348, 18.67], [2.198, 2.808, 13.917], [5.527, 1.59, 20.844], [3.777, 6.889, 22.776], [2.16, 8.148, 17.2], [0.425, 7.997, 19.179], [0.277, 0.205, 18.928], [2.034, 9.376, 21.016], [5.462, 6.642, 18.697], [3.64, 5.441, 18.639], [7.279, 4.449, 22.849], [2.197, 5.597, 16.294], [3.776, 4.447, 22.85], [0.282, 8.259, 21.297], [5.527, 5.597, 22.414], [9.028, 4.116, 21.034], [8.674, 5.51, 17.039], [3.785, 9.685, 22.835], [9.032, 0.334, 22.422], [0.369, 9.378, 17.364], [5.527, 4.117, 21.038], [0.281, 4.449, 22.843], [7.282, 8.256, 21.301], [1.769, 7.484, 15.106], [0.278, 6.889, 22.768], [5.525, 6.844, 20.822], [3.797, 2.761, 18.973], [9.068, 6.732, 18.717], [5.536, 9.374, 21.019], [2.031, 6.849, 20.818], [1.965, 0.35, 17.135], [5.41, 8.086, 17.232], [7.276, 1.631, 22.806], [0.283, 9.686, 22.835], [0.281, 1.63, 22.796], [9.135, 1.395, 18.796], [3.783, 8.256, 21.298], [7.276, 6.889, 22.777], [7.317, 4.132, 17.648], [4.0, 0.25, 18.752], [9.157, 2.835, 17.139], [5.938, 2.66, 17.084], [9.023, 6.845, 20.819], [7.286, 9.686, 22.84], [7.245, 5.484, 19.097], [3.773, 7.962, 19.186], [10.438, 6.869, 15.995], [2.031, 5.597, 22.407], [3.602, 9.906, 15.385], [7.276, 3.003, 21.331], [1.782, 3.17, 17.176], [7.232, 9.094, 17.275], [9.029, 5.597, 22.409], [0.326, 5.546, 18.484], [7.148, 7.967, 19.084], [5.534, 0.335, 22.423], [2.035, 1.592, 20.843], [0.256, 4.763, 16.536], [9.032, 9.374, 21.017], [2.035, 0.335, 22.42], [7.364, 0.215, 18.774], [1.936, 1.651, 18.699], [3.851, 9.423, 17.296], [5.829, 0.129, 16.683], [2.168, 0.779, 14.727], [5.61, 5.189, 17.107], [9.204, 0.291, 16.861], [3.336, 0.525, 12.846], [5.879, 1.516, 15.152], [0.886, 9.329, 15.255], [3.998, 2.062, 15.712], [0.089, 1.674, 15.117], [3.754, 3.972, 16.943], [8.944, 7.208, 13.235], [8.694, 6.423, 14.927], [9.104, 8.459, 17.713], [2.914, 2.595, 11.37], [6.298, 0.485, 13.587]]}, "structure_after_r2SCAN": {"cell_angstrom": [10.5, 10.5, 28.0], "elements": "Si O Si Si Si O O Si O O Si O O O O O Si O Si O O O O Si O Si Si O O O O Si O O O Si Si Si O O O Si Si Si Si O Si O O O O O O Si O O Si O O O O O O O O O Si O O Si O O Hf Hf O O O O Hf O Hf O O O O O O O Hf O O O O Hf Hf O O O Hf Hf O O Hf Hf O O O Hf O O O O O O O Hf Hf O Hf O O O O O O O O Hf O Hf O Hf Hf O O Hf O Hf O Hf O Hf Hf O Pa O O O Ta O O O Pa O Ta O O O", "tags": "00010100000110000111010101100011010000111011011010101100001101001110101121222121112211121121222212212221221122112221221111221112121121122122111111111111111111", "positions_angstrom": [[4.517, 4.554, 6.14], [3.075, 4.313, 6.834], [4.161, 9.939, 6.158], [9.621, 7.243, 11.406], [8.043, 7.101, 6.223], [4.211, 0.451, 10.17], [4.951, 3.144, 5.484], [3.866, 0.668, 8.638], [1.1, 3.578, 8.501], [8.564, 9.489, 8.589], [5.426, 1.963, 6.501], [5.781, 1.837, 11.595], [8.449, 1.888, 12.199], [9.339, 2.092, 8.229], [1.422, 2.11, 6.393], [8.844, 5.83, 5.627], [1.598, 0.598, 6.974], [7.736, 5.379, 14.426], [4.216, 1.381, 11.485], [7.439, 10.337, 10.933], [9.036, 8.365, 6.285], [5.104, 5.359, 13.669], [6.899, 2.22, 7.067], [6.587, 4.675, 13.511], [2.257, 0.732, 8.452], [6.8, 6.091, 11.003], [8.831, 9.947, 10.148], [7.51, 6.721, 7.721], [4.508, 1.939, 7.855], [8.569, 0.456, 6.332], [3.381, 6.355, 11.709], [1.786, 6.09, 11.991], [5.689, 4.797, 7.247], [1.534, 4.513, 11.935], [2.621, 10.382, 5.938], [6.006, 6.187, 8.02], [9.541, 4.578, 6.342], [8.461, 1.982, 6.848], [5.911, 7.117, 11.927], [5.976, 5.934, 9.615], [9.84, 0.7, 10.353], [9.264, 9.726, 7.122], [9.78, 1.646, 15.767], [2.018, 3.041, 12.293], [1.624, 3.633, 6.948], [4.043, 7.666, 13.916], [7.091, 0.991, 12.033], [5.227, 0.574, 5.686], [8.332, 6.535, 10.716], [0.638, 4.596, 6.083], [0.709, 2.059, 12.131], [5.017, 7.252, 7.299], [0.606, 6.692, 11.023], [4.587, 6.675, 12.783], [9.304, 4.631, 7.976], [4.519, 5.859, 5.15], [5.155, 7.275, 5.672], [0.322, 10.137, 7.166], [6.407, 3.183, 14.109], [8.42, 7.898, 15.587], [6.736, 7.377, 5.288], [8.318, 1.678, 15.137], [4.384, 8.617, 5.251], [4.37, 9.854, 7.797], [9.57, 8.771, 10.948], [9.729, 3.378, 10.433], [9.816, 2.002, 11.314], [8.979, 3.137, 5.826], [1.526, 6.706, 13.446], [10.008, 3.449, 8.861], [10.392, 4.737, 14.741], [6.916, 4.733, 11.917], [4.465, 3.102, 21.165], [2.709, 6.804, 18.544], [9.708, 1.691, 20.68], [4.467, 1.73, 22.639], [2.718, 4.22, 20.863], [0.915, 2.789, 19.097], [0.966, 3.105, 21.16], [8.018, 2.864, 19.04], [6.342, 1.427, 18.53], [2.602, 2.867, 13.79], [6.214, 1.691, 20.679], [4.463, 6.989, 22.61], [2.834, 8.223, 17.042], [1.127, 8.1, 19.019], [0.925, 0.303, 18.785], [2.72, 9.476, 20.851], [6.139, 6.742, 18.538], [4.312, 5.542, 18.497], [7.966, 4.55, 22.684], [2.857, 5.664, 16.188], [4.462, 4.547, 22.685], [0.969, 8.36, 21.131], [6.214, 5.698, 22.249], [9.714, 4.217, 20.868], [9.363, 5.524, 16.894], [4.472, 9.786, 22.669], [9.719, 0.435, 22.257], [1.02, 9.445, 17.247], [6.214, 4.218, 20.873], [0.968, 4.55, 22.678], [7.968, 8.356, 21.135], [2.369, 7.566, 14.977], [0.965, 6.99, 22.603], [6.211, 6.945, 20.657], [4.449, 2.887, 18.791], [9.742, 6.768, 18.558], [6.223, 9.474, 20.854], [2.718, 6.949, 20.653], [2.61, 0.414, 17.008], [6.089, 8.171, 17.074], [7.963, 1.732, 22.64], [0.97, 9.787, 22.669], [0.968, 1.731, 22.63], [9.781, 1.475, 18.644], [4.47, 8.357, 21.133], [7.963, 6.99, 22.612], [7.956, 4.214, 17.478], [4.628, 0.365, 18.621], [9.746, 2.851, 16.952], [6.53, 2.756, 16.942], [9.71, 6.946, 20.654], [7.972, 9.787, 22.674], [7.928, 5.572, 18.93], [4.45, 8.066, 19.022], [11.08, 6.896, 15.867], [2.717, 5.698, 22.242], [4.27, 10.029, 15.262], [7.963, 3.104, 21.166], [2.453, 3.232, 17.014], [7.927, 9.168, 17.128], [9.715, 5.698, 22.244], [1.002, 5.631, 18.346], [7.814, 8.06, 18.926], [6.221, 0.436, 22.258], [2.722, 1.693, 20.678], [0.914, 4.793, 16.396], [9.718, 9.475, 20.852], [2.721, 0.436, 22.255], [8.021, 0.302, 18.66], [2.595, 1.736, 18.547], [4.526, 9.511, 17.159], [6.44, 0.205, 16.641], [2.746, 0.884, 14.691], [6.263, 5.287, 16.983], [9.787, 0.303, 16.746], [3.655, 0.571, 12.771], [6.392, 1.542, 15.074], [1.512, 9.407, 15.153], [4.541, 2.14, 15.59], [0.637, 1.634, 14.983], [4.405, 4.092, 16.82], [9.416, 7.121, 13.024], [9.343, 6.438, 14.767], [9.775, 8.5, 17.589], [3.219, 2.64, 11.258], [6.628, 0.465, 13.533]]}, "run_times": ["melt and quench of 2 cells with the learned potential PET-MAD, 64 runs (158 atoms): 1,996 to 6,061 s each on 4 vCPUs (AMD EPYC, Intel Xeon).", "r²SCAN relaxation, 128 runs (158 atoms): 222 to 3,724 s each on 16 vCPUs (AMD EPYC, Intel Xeon).", "HSE06 single point, 4 runs (158 atoms): 370 to 707 s each on 16 vCPUs (AMD EPYC, Intel Xeon)."]}